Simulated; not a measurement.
{"formula": "RbI", "space_group": "Fm-3m", "property": "the elastic constants, and the bulk, shear and Young's moduli", "method": {"name": "small strains, starting from the crystal as relaxed in r²SCAN+rVV10", "program": "our DFT code", "run_in": "r²SCAN+rVV10", "as_run": ["Our DFT code strained the relaxed crystal, in r²SCAN+rVV10."], "in_general": "The cell is strained slightly along each independent direction, its atoms are relaxed, and the elastic constants are read from the stresses, in the ground state's own method and magnetic order. The moduli are Hill's means for a dense polycrystal at 0 K. They say how a perfect crystal gives at first, and nothing of when it yields or breaks. Our DFT code, VASP or ABINIT gives the forces and stresses, and our own scripts fit the constants to them. Outside our DFT code they also relax the atoms, and they correct VASP's stress for its cutoff."}, "notes": ["Our DFT code strained the relaxed crystal, in r²SCAN+rVV10."], "caution": "Some of these results are doubtful; see the notes after them.", "structure": {"cell": {"a": 7.303}, "sites": [["Rb", "4a", 0, 0, 0], ["I", "4b", 0.5, 0.5, 0.5]], "relaxed_in": "r²SCAN+rVV10", "starting_structure": "a measured one from the Crystallography Open Database"}, "values": {"bulk_modulus_in_GPa": 13, "shear_modulus_in_GPa": 6, "Young's_modulus_in_GPa": 15}, "notes_on_the_results": {"notes": ["Elastic constants in GPa (atoms relaxed under strains of about 1%): C₁₁ = 33.2, C₁₂ = 2.4, C₄₄ = 2.7.", "A polycrystal, by Hill's mean: bulk modulus 12.6 GPa, shear modulus 5.9 GPa, Young's modulus 15.4 GPa, Poisson's ratio 0.30. The crystal is so anisotropic that the mean is only a rough guide, since Reuss's and Voigt's bounds put the shear modulus between 4.1 and 7.8 GPa."]}, "run_times": {"this_calculation": ["Our DFT code, r²SCAN+rVV10 relaxation in a fixed cell for the elastic constants, 2 runs (2 atoms, 6×6×6 k-mesh, 1 step): 21 to 23 s each on 4 vCPUs (Intel Xeon)."]}}